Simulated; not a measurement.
{"formula": "LiPtGa2", "space_group": "Fm-3m", "property": "phonon-limited electrical resistivity", "method": {"name": "Harmonic phonons and their coupling to the electrons by linear response in r²SCAN, without spin–orbit coupling, and then the Boltzmann equation, whose result our own script scales to the converged plasma energy", "program": "dft", "known_error": "In our tests it gave 0.35 to 1.6 times the measured resistivities of 37 compounds, and typically 0.85 times."}, "notes": ["The mesh of phonons stands for a supercell 13 Å wide. The electrons' smearing of 0.4 eV, with which the phonons were calculated, can hide a weak charge-density wave. For the sums over the Fermi surface, the phonons and their coupling were interpolated onto a much denser mesh.", "The wire is a square one along an edge of the cubic cell, whose walls scatter every electron diffusely. Wires in other directions may differ: in our two tests on cubic metals, they gave up to 7% more in NiAl, and about twice as much in ReO₃.", "Spin–orbit coupling is left out, which may matter with Pt.", "In our tests on 20 superconductors, λ in r²SCAN was typically 1.5 times the value inferred from experiment."], "caution": "Some of these results are doubtful; see the notes after them.", "values": {"resistivity_300K_microohm_cm": 11, "resistivity_rise_300K_percent_per_K": 0.35, "resistivity_77K_microohm_cm": 2.1, "resistivity_of_8nm_wire_along_best_of_three_axes_300K_microohm_cm": 24, "current_weighted_mean_free_path_300K_nm": 11, "drude_lifetime_300K_fs": 8.5, "electronic_thermal_conductivity_by_wiedemann_franz_300K_W_per_m_K": 68, "plasma_energy_eV": 7.3, "root_mean_square_fermi_speed_1e6_m_per_s": 1.17, "states_of_both_spins_at_fermi_level_per_eV_per_atom": 0.21, "electron_phonon_coupling_lambda": 0.5, "transport_electron_phonon_coupling": 0.49, "phonon_energy_below_which_half_of_the_transport_coupling_lies_meV": 9.6, "phonon_energy_below_which_half_of_the_resistivity_at_77K_lies_meV": 7.7}, "structure": {"cell": {"a": 6.103}, "sites": [["Li", "4a", 0, 0, 0], ["Pt", "4b", 0.5, 0.5, 0.5], ["Ga", "8c", 0.25, 0.25, 0.25]], "relaxed_in": "r²SCAN", "starting_structure": "a measured one from the Crystallography Open Database"}, "ground_state": {"method": "r²SCAN", "program": "dft", "energy_above_hull_meV_per_atom": 14, "magnetic_order": "none"}, "notes_on_the_results": {"notes": ["In μΩ cm, the resistivity is 1207 times the transport coupling, λ_tr, over the square of the plasma energy in eV, times 0.97 for how fully 300 K excites the phonons, and times 1.00 for the rest: the current favours the states that scatter least, and the bands change within kT of the Fermi level. The rise with temperature and the value at 77 K are by Ziman's formula, which at 77 K lay 10 to 80% above the full Boltzmann equation in our tests.", "The mean free path isn't scaled to the converged plasma energy, and its convergence with the mesh for the Fermi surface wasn't checked. With an eighth of the points on the mesh for the Fermi surface, the resistivity comes out within 1%, and the wire's differs by under 1%. The full mesh's density of states is within 3% of the converged one. The phonons' own mesh wasn't refined. The phonons were calculated directly at none of the wavevectors that would double the primitive cell, so an instability there could be missed."]}, "run_times": {"this_property": ["r²SCAN single point (4 atoms, 6×6×6 k-mesh): 5 s on 4 vCPUs (Intel Xeon).", "r²SCAN relaxation, 2 runs (4 atoms, 2 steps): 6 s (9×9×9 k-mesh) and 10 s (16×16×16 k-mesh) on 4 vCPUs (Intel Xeon).", "r²SCAN DFPT electron–phonon coupling with its ground state, Boltzmann resistivity and Eliashberg equations (4 atoms, 9×9×9 k-mesh, 3×3×3 q-mesh, 22×22×22 fine k- and q-mesh): 3.2 min on 16 vCPUs (AMD EPYC).", "Together these used 52 vCPU-minutes."]}}